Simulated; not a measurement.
{"formula": "Ba2Zn", "space_group": "I4/mmm", "property": "relaxed structure and formation energy", "method": {"name": "r²SCAN+rVV10", "program": "dft", "known_error": "On layered crystals in our tests, it missed measured formation enthalpies by 0.08 eV per atom and volumes by 1.9% on average."}, "notes": ["A learned potential took the relaxation's first steps, and DFT finished it. No distortion of lower symmetry was looked for, except any that an order of spins or orbitals brings, so the crystal may be unstable against one.", "The hull is built from a list of measured and predicted phases of these elements, in the same method. Most of those were relaxed by a learned potential and then loosely by DFT, which in a few left the potential's cell as it was.", "The states at the Fermi level are averaged over about 0.1 eV.", "The formation energy is relative to bcc Ba and hcp Zn.", "Our list of phases has no other structure of this formula, so none was compared."], "structure": {"cell": {"a": 4.111, "c": 15.045}, "sites": [["Ba", "4e", 0, 0, 0.3744], ["Zn", "2a", 0, 0, 0]], "relaxed_in": "r²SCAN+rVV10", "before_relaxation": {"source": "a calculated one from the Materials Project", "space_group": "I4/mmm", "cell": {"a": 4.151, "c": 15.232}, "sites": [["Ba", "4e", 0, 0, 0.374], ["Zn", "2a", 0, 0, 0]]}}, "values": {"formation_energy_eV_per_atom": -0.144, "energy_above_hull_meV_per_atom": 0, "cohesive_energy_eV_per_atom": 2.19, "band_gap_eV": 0.0, "states_at_fermi_level_per_eV_per_atom": 1.07, "unenhanced_sommerfeld_coefficient_mJ_per_K2_per_mol_of_atoms": 2.53, "density_g_per_cm3": 4.44, "volume_Å3_per_atom": 42.37, "magnetic_order": "none", "dimensions_of_bonding": 2, "is_polar": false, "nearest_neighbours_Å": {"Ba–Zn": 3.47}, "neighbours": {"Ba": "4 Zn at 3.47 Å and 5 Ba (1 at 3.78 and 4 at 4.11 Å)", "Zn": "8 Ba at 3.47 Å [cube]"}, "lowest_mixture_of_other_formulas": [{"formula": "Ba5Zn3", "space_group": "P4/mmm", "share_of_atoms": 0.889, "formation_energy_eV_per_atom": -0.142, "structure_is_from": "Alexandria"}, {"formula": "Ba", "share_of_atoms": 0.111}], "energy_above_that_mixture_meV_per_atom": -17}, "notes_on_the_results": {"notes": ["The strongest bonds, judged by their lengths, form layers, and the shortest contact between those is Ba–Ba at 4.74 Å.", "The relaxed crystal is itself among the listed phases, one from the Materials Project, and the Materials Project or the COD lists a sample in its space group.", "No lower state came from starting with parallel spins."]}, "run_times": {"relaxation_and_ground_state": ["r²SCAN+rVV10 single point, 4 runs (3 atoms): from 3 s (243 k-points, light settings) to 15 s (243 k-points, spin-polarised, light settings) on 4 vCPUs, summing to 38 s.", "r²SCAN+rVV10 relaxation, 2 runs (3 atoms): 16 s (1,728 k-points, 6 steps) and 37 s (400 k-points, spin-polarised, 7 steps) on 16 vCPUs (AMD EPYC).", "r²SCAN+rVV10 single point with band energies (3 atoms, 400 k-points, bands at 172 k-points): 12 s on 4 vCPUs (Intel Xeon).", "Together these used 17 vCPU-minutes."]}}